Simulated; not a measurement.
{"formula": "Li3GaP2", "space_group": "Ibam", "property": "electric field gradients and quadrupole couplings", "method": {"name": "r²SCAN", "program": "dft", "known_error": "In our tests on 74 crystals, 83 quadrupole couplings of various elements lay typically 10% from the measured ones, and within 25% four times in five, though small ones can be far off."}, "notes": ["The gradients are for atoms at rest. Vzz is the tensor's principal value of largest size. A coupling is the size of eQVzz/h, for the isotope's tabulated quadrupole moment Q (Stone, IAEA, INDC(NDS)-0833, 2021). A site's number counts its element's sites in the structure's order."], "caution": "Some of these results are doubtful; see the notes after them.", "structure": {"cell": {"a": 5.299, "b": 12.513, "c": 5.958}, "sites": [["Li", "4a", 0, 0, 0.25], ["Li", "8j", 0.2368, 0.1828, 0], ["Ga", "4b", 0.5, 0, 0.25], ["P", "8j", 0.2313, 0.3849, 0]], "relaxed_in": "r²SCAN", "starting_structure": "a calculated one, made by putting other elements into a structure from the Materials Project or the Crystallography Open Database and relaxing it with the learned potential PET-OMat"}, "values": {"sites": {"Li1": {"Vzz_1e21_V_per_m2": 0.065, "asymmetry": 0.95, "isotope": "7Li", "quadrupole_coupling_size_MHz": 0.063, "highest_NQR_line_MHz": 0.036}, "Li2": {"Vzz_1e21_V_per_m2": 0.128, "asymmetry": 0.4, "isotope": "7Li", "quadrupole_coupling_size_MHz": 0.124, "highest_NQR_line_MHz": 0.064}, "Ga": {"Vzz_1e21_V_per_m2": 1.49, "asymmetry": 0.13, "Vzz_axis": "along c", "isotope": "69Ga", "quadrupole_coupling_size_MHz": 6.18, "highest_NQR_line_MHz": 3.1}, "P": {"Vzz_1e21_V_per_m2": -5.49, "asymmetry": 0.31}}}, "ground_state": {"method": "r²SCAN", "program": "dft", "energy_above_hull_meV_per_atom": 78, "magnetic_order": "none"}, "notes_on_the_results": {"notes": ["By Löwdin's projections, Ga's p orbital along the axis of Vzz holds 0.60 electrons, and the two across it 0.73 each on average. These counts move charge from anions to cations, so they compare only between sites with like neighbours, and to about 0.03 electron. In our tests an imbalance of under 0.2 electron followed the gradient poorly.", "Where the asymmetry is near 1, Vzz's sign and axis say little.", "The remaining notes are on the crystal's structure and ground state.", "The crystal lies 78 meV per atom above another structure of this formula, one from our own calculations in space group Cmce.", "At its size, the gap in r²SCAN is typically 20 to 40% too narrow, by our tests, and can be under half the real one."]}, "run_times": {"this_property": ["r²SCAN single point with electric field gradients (12 atoms, 200 k-points): 15 s on 4 vCPUs (Intel Xeon).", "r²SCAN single point (12 atoms, 200 k-points): 14 s on 4 vCPUs (Intel Xeon).", "Together these used 1.9 vCPU-minutes."]}}